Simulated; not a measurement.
{"material": "amorphous Si₆₃C₂₃H₁₄ at 2.222 g/cm³", "nominal_atomic_percent": {"C": 23.0, "H": 14.0, "Si": 63.0}, "how_its_cells_were_made": "Learned potentials (NEPs) cooled 6 melts of about 113 atoms (starting temperature 2800 to 3400 K) at 6.2 to 100 K/ps, at the stated density. Of several coolings of each, the amorphous one of lowest energy was annealed by the learned potential PET-MAD. The amorphous ones were 1 from NEP89 and 5 from the NEP fitted to PBEsol. VASP, in r²SCAN+rVV10 without spin, then relaxed each glass's atoms at 0 K. Springs hindered gas molecules from forming while it was hot. The density is an input. So fast a quench leaves far more dangling bonds than a real film has, and the composition may really crystallise or unmix.", "cell": "Number 6 of 6. One cell's values scatter about the glass's.", "atoms_in_the_cell": {"C": 26, "H": 16, "Si": 71}, "structure": {"method": "A learned potential's quench, last relaxed in r²SCAN+rVV10 by our DFT code.", "cubic_cell_side_angstrom": 12.018, "positions_angstrom": {"C": [[9.22, 9.37, 0.7], [8.69, 10.72, 5.61], [10.89, 5.29, 7.35], [9.56, 8.02, 6.63], [11.69, 10.77, 1.94], [1.28, 10.89, 9.5], [1.88, 5.58, 3.14], [11.46, 9.33, 4.67], [9.52, 8.62, 9.55], [2.59, 7.88, 9.78], [2.06, 7.19, 0.68], [6.47, 8.2, 5.9], [11.43, 7.63, 2.03], [11.1, 6.27, 4.51], [0.15, 8.03, 8.28], [1.95, 9.01, 3.33], [1.79, 10.74, 6.15], [8.3, 5.99, 8.62], [11.96, 9.01, 11.32], [0.92, 1.09, 7.41], [11.04, 10.66, 7.43], [11.44, 4.27, 2.08], [8.24, 5.71, 5.41], [11.46, 0.23, 4.71], [8.79, 8.26, 3.7], [10.19, 11.39, 10.36]], "H": [[1.8, 11.78, 2.99], [7.3, 5.55, 11.99], [4.74, 9.08, 3.91], [2.0, 1.27, 4.79], [6.08, 6.55, 10.2], [4.07, 7.29, 2.6], [8.89, 6.69, 1.37], [6.45, 6.65, 3.53], [9.3, 4.54, 0.54], [6.68, 8.28, 0.61], [11.63, 6.34, 11.73], [8.52, 1.55, 10.18], [2.85, 5.21, 8.83], [5.99, 10.76, 5.05], [10.06, 3.85, 4.69], [4.61, 7.67, 11.75]], "Si": [[2.28, 5.41, 12.01], [1.33, 7.52, 6.83], [8.56, 0.22, 10.89], [8.25, 4.14, 9.17], [8.6, 2.16, 2.78], [4.67, 2.59, 1.77], [0.2, 0.25, 2.96], [8.4, 0.52, 1.21], [9.51, 7.93, 1.91], [1.7, 4.32, 4.63], [5.23, 9.49, 5.26], [2.97, 11.67, 10.14], [6.7, 10.81, 10.49], [0.07, 9.21, 2.91], [9.79, 10.8, 1.85], [1.0, 8.97, 9.72], [4.73, 0.29, 3.04], [7.74, 9.21, 9.08], [7.29, 9.64, 0.45], [2.98, 10.43, 0.23], [8.28, 0.22, 6.83], [8.02, 9.15, 6.66], [6.77, 11.14, 2.27], [2.69, 1.75, 7.77], [10.58, 8.88, 7.96], [9.6, 4.17, 2.19], [8.91, 2.45, 6.16], [0.53, 2.2, 10.73], [0.6, 10.5, 0.31], [6.11, 1.07, 7.32], [0.58, 3.83, 0.6], [12.0, 11.91, 10.68], [4.6, 3.41, 11.0], [3.52, 10.18, 6.8], [3.34, 8.06, 7.97], [1.09, 0.47, 5.65], [2.58, 7.29, 2.54], [0.8, 11.21, 7.75], [7.19, 4.12, 5.49], [0.18, 2.9, 3.25], [8.44, 10.2, 3.76], [11.98, 5.97, 2.88], [2.96, 10.56, 2.63], [10.63, 10.77, 5.57], [10.08, 11.91, 8.49], [10.44, 1.85, 4.46], [10.28, 7.96, 4.88], [5.16, 1.59, 5.06], [10.15, 9.56, 11.01], [0.12, 5.62, 5.95], [9.59, 5.22, 4.26], [3.53, 3.19, 5.94], [9.2, 6.24, 7.0], [5.32, 4.54, 6.91], [9.59, 6.75, 9.84], [10.17, 3.58, 7.82], [1.99, 6.02, 9.75], [5.4, 7.01, 7.15], [2.64, 4.08, 1.92], [2.8, 2.04, 10.14], [11.7, 6.25, 8.86], [8.57, 5.2, 11.29], [11.56, 1.86, 8.49], [7.4, 7.21, 4.54], [6.45, 2.93, 3.55], [3.23, 8.17, 11.56], [0.22, 7.54, 0.36], [1.26, 9.2, 5.2], [6.06, 3.12, 8.79], [4.24, 11.92, 8.15], [6.78, 7.06, 8.98]]}}, "density": {"method": "It's an input.", "g_per_cm3": 2.22}, "pressure": {"method": "The static pressure at that density, in r²SCAN+rVV10 by our DFT code.", "known_error": "It was within 1.5 GPa of VASP's in 19 films. It depends on the quench, and isn't a prediction of a deposited film's stress.", "gpa": -4.5}, "thermal_conductivity": {"method": "Calculated by the harmonic theory of Allen and Feldman, in r²SCAN+rVV10 without spin, by our plane-wave PAW DFT code. That relaxed the cell's atoms again at its volume, to 0.003 eV/Å, and found its force constants by perturbation theory, at 500 eV and the k-point (¼, ¼, ¼). They were interpolated to 4×4×4 wavevectors, with the long-ranged forces of the Born charges. A mode's diffusivity sums its couplings to the others by the heat flux, and we gave that sum's delta function a Gaussian's standard deviation of 1.3 meV, which is four spacings of the lower half of the modes. The modes have Bose–Einstein statistics, and the structure is frozen at every temperature. Anharmonicity, the long free paths of sound waves, any electrons' heat and a film's interfaces are left out.", "known_error": "It failed its check, and can read far too low. For 17 films of silicon nitride, silicon and carbon at room temperature, it gave a median 0.7 of the measured value, and 0.4 to 1.0 for eight in ten. It told them apart no better than one constant does. Hydrogenated silicon came out at a third of the measured value, and a bulk diamond-like carbon at under a tenth. Three carbon films read 0.8 to 1.5 at room temperature, and 0.4 to 0.9 at 100 K.", "cautions": ["Some of these results are doubtful; see the notes after them."], "at_300_k_w_per_m_k": 0.646, "along_x_y_and_z_at_300_k_w_per_m_k": [0.516, 0.61, 0.811], "by_temperature_w_per_m_k": {"100 K": 0.331, "150 K": 0.466, "200 K": 0.552, "250 K": 0.608, "300 K": 0.646, "400 K": 0.691, "500 K": 0.716, "600 K": 0.731}, "notes_on_the_results": {"cautions": ["In this cell, halving or doubling the Gaussian changes the value at 100 K by 15%."]}}, "dielectric_response": {"method": "Perturbation theory in r²SCAN+rVV10 by our DFT code, on a shifted 2×2×2 mesh, with the ions' part from the harmonic modes at Γ. One soft mode can dominate that part in a cell.", "known_error": "These weren't checked against measurements, and defect levels in a quenched cell's gap can inflate them. In 16 cells the electronic constant was a median 7% above that of a method in VASP, and the static one 11%.", "electronic_dielectric_constant": 11.4, "static_dielectric_constant": 14.2, "mean_born_charges_e": {"C": -2.96, "H": -0.71, "Si": 1.24}}, "run_times": ["r²SCAN+rVV10 relaxation, perturbation theory with a field and Allen–Feldman sums in our DFT code (113 atoms): 1,697 s on 16 vCPUs (AMD EPYC)."]}